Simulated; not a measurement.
{"formula": "Sr2Cu2O5", "space_group": "Pbam", "property": "dilute substitutional solute", "of": {"solute": "Hf"}, "method": {"name": "r²SCAN supercell, relaxed in a fixed cell and corrected for its strain", "program": "dft", "known_error": "In pure non-magnetic metals, plain r²SCAN missed 22 measured heats of solution by 0.13 eV on average and up to 0.5, 32 changes of volume by 0.6 Å³ and up to 3.8, with transition metals' the worst, and 18 bindings with a vacancy by 0.07 eV and up to 0.2, and all three heats at saturation were 0.3 to 0.7 eV too high; no compound was checked."}, "notes": ["One atom of Hf took the place of one of Sr or Cu or O in a supercell of 108 atoms that repeats every 11.0 Å, and the atoms were relaxed in the fixed cell. Each of five unlike sites was calculated.", "An element's sites are numbered in the order in which the structure lists them."], "caution": "The crystal's structure or ground state is in some doubt; see the notes after the results.", "values": {"replaces": "Sr", "heat_of_solution_from_its_element_eV": -9.97, "chemical_potential_of_the_replaced_atom_for_that_heat_from_its_element_eV": -5.33, "heat_of_solution_at_saturation_eV": 0.65, "change_of_volume_Å3_per_solute_atom": -4.8}, "structure": {"cell": {"a": 5.481, "b": 10.898, "c": 3.695}, "sites": [["Sr", "4g", 0.2168, 0.1348, 0], ["Cu", "4h", 0.2436, 0.3783, 0.5], ["O", "2b", 0, 0, 0.5], ["O", "4g", 0.2022, 0.4027, 0], ["O", "4h", 0.0105, 0.732, 0.5]], "relaxed_in": "r²SCAN", "starting_structure": "a calculated one from the Materials Project"}, "ground_state": {"method": "r²SCAN", "program": "dft", "energy_above_hull_meV_per_atom": 55, "magnetic_order": "none"}, "notes_on_the_results": {"notes": ["Its heat of solution on Sr is −9.97 eV, counted from hcp Hf (space group P6_3/mmc), so dissolving it gives off heat. By these energies the host lies above a mixture of other phases, and so can't grow in equilibrium. The conditions that those would set stand in for its growth, and of them the one that needs the least of its gas is taken, with a chemical potential, counted from the element at 0 K, of −5.33 eV for Sr, in equilibrium with solid SrCu₂O₄ (structure by analogy), solid Sr₄Cu₂O₇ from the Materials Project and solid Sr₂CuO₃ from the Materials Project. Those conditions are richer in its gas than 1 bar at 1000 K, so that limit isn't kept here. The heat would be −9.76 eV on Cu, −7.62 eV on O3, −6.12 eV on O2 and −5.43 eV on O1. At saturation the heat on Sr is 0.65 eV, with chemical potentials, counted from the elements at 0 K, of −10.63 eV for Hf and −5.33 eV for Sr, in equilibrium with solid SrCu₂O₄ (structure by analogy), solid Sr₄Cu₂O₇ from the Materials Project, solid Sr₂CuO₃ from the Materials Project and solid SrHfO₃ from the Materials Project. That heat depends on how stable solid SrCu₂O₄ really is, for which only a predicted structure was used. The higher the heat at saturation, the less dissolves. The host lies 55 meV per atom above its competing phases of other formulas, and is taken as level with them for the chemical potentials, which is a convention: setting them by the host and some of those phases could move a heat by many times that much.", "With the Hf on Sr, relaxing moves the nearest atoms: 10 O by between 0.60 Å inwards and 0.50 Å outwards. The Hf ends 0.28 Å off the site, and as nearest neighbours has 10 O at 2.20 to 3.46 Å and 6 Cu at 3.01 to 3.28 Å. By the cell's stress and the host's bulk modulus, each atom of Hf would shrink the crystal by 4.8 Å³, or 39% of a mean atom's volume. This state has no moments, and no run started with one on the solute.", "On Cu the Hf would change the volume by +12.7 Å³, and has 5 O at 1.93 to 2.02 Å. On O2 it would change the volume by +34.4 Å³, ends 0.67 Å off the site, and has 5 O at 1.98 to 2.10 Å. On O1 it would change the volume by +40.9 Å³, ends 1.46 Å off the site, and has 6 O at 1.91 to 2.23 Å.", "With the Hf on O3, a check fails. Of the 60 atoms over 5.1 Å away, it moves 1 by more than the 0.5 Å that is allowed. The largest such move is O's 0.79 Å, so the supercell may be too small for it, or the crystal unstable. That bears only on a much dearer site's figure.", "No site between the atoms was calculated. Each cell was relaxed again after the Hf had been pushed 0.3 Å off its place, so that no symmetry could hold it. That lowered the cell's energy by 2.43 eV for the lone Hf on O3, 0.18 eV for the lone Hf on O2 and 3.08 eV for the lone Hf on O1, and the results above are for those forms. A lower form may still have been missed. Zero-point motion and the entropy of vibrations are left out.", "The remaining notes are on the crystal's structure and ground state.", "Learned potentials relaxed some other structures of this formula and put them higher, and DFT didn't calculate them, so one may still be lower.", "By the formula's charges, there are holes on its Cu or its anions, which r²SCAN may spread too far. So the real crystal may have moments or a gap, as most other salts with such holes do in our calculations."]}, "run_times": {"this_property": ["Choice of a supercell: 2 s on 16 vCPUs (AMD EPYC).", "r²SCAN single point (18 atoms, 864 k-points): 19 s on 16 vCPUs (AMD EPYC).", "r²SCAN single point, 13 runs: from 19 s (18 atoms, 864 k-points) to 10 min (108 atoms, 144 k-points, spin-polarised) on 16 vCPUs (AMD EPYC), summing to 58 min.", "r²SCAN single point, 6 runs (108 atoms, 144 k-points, spin-polarised): 9.4 to 26 min each on 32 vCPUs, summing to 94 min.", "r²SCAN relaxation in a fixed cell, 23 runs (108 atoms, 3×3×3 k-mesh): from 96 s (5 steps) to 40 min (spin-polarised, 28 steps) on 16 vCPUs (AMD EPYC), summing to 3.5 h.", "Together these used 122 vCPU-hours.", "Its runs, timed or not, include those on the perfect crystal, but not any shared ones behind its elements' energies and its competing phases."]}}